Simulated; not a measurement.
{"formula": "ScMg3Au12", "space_group": "P4/mmm", "property": "relaxed structure and formation energy", "method": {"name": "r²SCAN", "program": "our DFT code", "known_error": "On alloys and other crystals with few anions or none in our tests, it missed measured formation enthalpies by 0.05 eV per atom and volumes by 1.5% on average. Its competing phases and elements may have used any of our builds. Put on one zero, their energies agreed within 0.13 meV per atom in nine of ten, but about one magnetic run in fifty ended in another state."}, "notes": ["A learned potential took the relaxation's first steps, and DFT finished it. No distortion of lower symmetry was looked for, except any that an order of spins or orbitals brings, so the crystal may be unstable against one.", "The values with spin–orbit coupling rest on a further run, with no atom moved. All the others leave it out. In our tests on six compounds, our DFT code and VASP differed by 0.01 eV per atom on average in the coupling's effect on the formation energy.", "The hull is built from a list of measured and predicted phases of these elements, in the same method. Most of those were relaxed by a learned potential and then loosely by DFT, which in a few left the potential's cell as it was.", "In our tests the cohesive energies of 22 transition metals missed by 0.4 eV per atom on average, and a compound carries its elements' errors in proportion.", "The states at the Fermi level are averaged over about 0.1 eV.", "A label such as Mg1 counts that element's sites, in the structure's order.", "The formation energy is relative to hcp Sc (ferromagnetic in r²SCAN, unlike the real metal; the moments lower that metal by about 40 meV per Sc atom), hcp Mg and fcc Au.", "Our list of phases has no other structure of this formula, so none was compared."], "values": {"formation_energy_eV_per_atom": -0.422, "energy_above_hull_meV_per_atom": 57, "cohesive_energy_eV_per_atom": 3.56, "band_gap_eV": 0.0, "states_at_fermi_level_per_eV_per_atom": 0.34, "unenhanced_sommerfeld_coefficient_mJ_per_K2_per_mol_of_atoms": 0.81, "density_g_per_cm3": 14.67, "volume_Å3_per_atom": 17.55, "magnetic_order": "none", "formation_energy_with_spin_orbit_eV_per_atom": -0.432, "band_gap_with_spin_orbit_eV": 0.0, "states_at_fermi_level_with_spin_orbit_per_eV_per_atom": 0.36, "dimensions_of_bonding": 3, "is_polar": false, "nearest_neighbours_Å": {"Mg–Au": 2.89, "Au–Au": 2.9, "Sc–Au": 2.92}, "neighbours": {"Sc": "12 Au (8 at 2.92 and 4 at 2.93 Å) [cuboctahedron]", "Mg1 and Mg2": "12 Au at 2.89 to 2.94 Å [cuboctahedron]", "Au1": "8 Au at 2.92 Å and 4 Sc at 2.93 Å [cuboctahedron]", "Au2 and Au3": "8 Au at 2.90 to 2.91 Å and 4 Mg at 2.93 Å [cuboctahedron]", "Au4": "8 Au (2 at 2.91, 2 at 2.92 and 4 at 2.93 Å), 2 Sc at 2.92 Å and 2 Mg at 2.94 Å [cuboctahedron]", "Au5": "4 Mg (2 at 2.89 and 2 at 2.90 Å) and 8 Au (2 at 2.90, 2 at 2.91 and 4 at 2.93 Å) [cuboctahedron]"}, "lowest_mixture_of_other_formulas": [{"formula": "MgAu3", "space_group": "Cmcm", "share_of_atoms": 0.75, "formation_energy_eV_per_atom": -0.408, "structure_is_from": "the Materials Project"}, {"formula": "ScAu4", "space_group": "I4/m", "share_of_atoms": 0.156, "formation_energy_eV_per_atom": -0.582, "structure_is_from": "the Materials Project"}, {"formula": "ScAu2", "space_group": "I4/mmm", "share_of_atoms": 0.094, "formation_energy_eV_per_atom": -0.874, "structure_is_from": "the Materials Project"}], "energy_above_that_mixture_meV_per_atom": 57}, "structure": {"cell": {"a": 4.143, "c": 16.363}, "sites": [["Sc", "1a", 0, 0, 0], ["Mg", "1b", 0, 0, 0.5], ["Mg", "2g", 0, 0, 0.2535], ["Au", "1c", 0.5, 0.5, 0], ["Au", "1d", 0.5, 0.5, 0.5], ["Au", "2h", 0.5, 0.5, 0.2513], ["Au", "4i", 0, 0.5, 0.1262], ["Au", "4i", 0, 0.5, 0.3763]], "relaxed_in": "r²SCAN", "before_relaxation": {"source": "a calculated one from the Alexandria database", "space_group": "P4/mmm", "cell": {"a": 4.19, "c": 16.447}, "sites": [["Sc", "1a", 0, 0, 0], ["Mg", "1b", 0, 0, 0.5], ["Mg", "2g", 0, 0, 0.2526], ["Au", "1c", 0.5, 0.5, 0], ["Au", "1d", 0.5, 0.5, 0.5], ["Au", "2h", 0.5, 0.5, 0.2508], ["Au", "4i", 0, 0.5, 0.1258], ["Au", "4i", 0, 0.5, 0.3756]]}}, "notes_on_the_results": {"notes": ["No lower state came from starting with parallel spins."]}, "run_times": {"relaxation_and_ground_state": ["The learned potential PET-MAD, first guess at the structure, which DFT may not use (16 atoms): 13 s on 4 vCPUs (AMD EPYC).", "Our DFT code, r²SCAN single point, 4 runs (16 atoms): from 18 s (144 k-points, light settings) to 32 s (144 k-points, spin-polarised, light settings) on 4 vCPUs (Intel Xeon), summing to 98 s.", "Our DFT code, r²SCAN single point (16 atoms, 768 k-points): 25 s on 16 vCPUs (Intel Xeon).", "Our DFT code, r²SCAN relaxation (16 atoms, 243 k-points, 4 steps): 9 s on 16 vCPUs (AMD EPYC).", "Our DFT code, r²SCAN single point with band energies (16 atoms, 196 k-points, bands at 102 k-points): 22 s on 16 vCPUs (Intel Xeon).", "Our DFT code, r²SCAN single point with density of states (16 atoms, 98 k-points, 784-point k-mesh for the density of states): 18 s on 16 vCPUs (Intel Xeon).", "Our DFT code, r²SCAN+SOC single point with density of states (16 atoms, 98 k-points, 784-point k-mesh for the density of states): 62 s on 16 vCPUs (Intel Xeon).", "Together these used 44 vCPU-minutes."]}}